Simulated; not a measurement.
{"formula": "ZrNbNi", "space_group": "P2_1/m", "property": "relaxed structure and formation energy", "method": {"name": "r²SCAN", "program": "dft", "known_error": "On alloys and other crystals with few anions or none in our tests, it missed measured formation enthalpies by 0.05 eV per atom and volumes by 1.5% on average. Its competing phases and elements may have used any of our builds. Put on one zero, their energies agreed within 0.13 meV per atom in nine of ten, but about one magnetic run in fifty ended in another state."}, "notes": ["A learned potential took the relaxation's first steps, and DFT finished it. No distortion of lower symmetry was looked for, except any that an order of spins or orbitals brings, so the crystal may be unstable against one.", "The hull is built from a list of measured and predicted phases of these elements, in the same method. Most of those were relaxed by a learned potential and then loosely by DFT, which in a few left the potential's cell as it was.", "In our tests the cohesive energies of 22 transition metals missed by 0.4 eV per atom on average, and a compound carries its elements' errors in proportion.", "The states at the Fermi level are averaged over about 0.1 eV.", "The formation energy is relative to ω-Zr (lower in r²SCAN than its usual form), bcc Nb and ferromagnetic fcc Ni.", "Our list of phases has no other structure of this formula, so none was compared."], "values": {"formation_energy_eV_per_atom": -0.219, "energy_above_hull_meV_per_atom": 84, "cohesive_energy_eV_per_atom": 5.81, "band_gap_eV": 0.0, "states_at_fermi_level_per_eV_per_atom": 0.6, "unenhanced_sommerfeld_coefficient_mJ_per_K2_per_mol_of_atoms": 1.41, "density_g_per_cm3": 7.82, "volume_Å3_per_atom": 17.2, "magnetic_order": "none", "dimensions_of_bonding": 3, "is_polar": false, "nearest_neighbours_Å": {"Nb–Ni": 2.61, "Zr–Ni": 2.71}, "neighbours": {"Zr": "5 Ni (2 at 2.71, 2 at 2.74 and 1 at 2.76 Å), 4 Nb (1 at 3.12, 1 at 3.17 and 2 at 3.38 Å) and 6 Zr (2 at 3.21, 2 at 3.31 and 2 at 3.64 Å)", "Nb": "4 Ni (1 at 2.61, 1 at 2.65 and 2 at 3.05 Å), 6 Nb (2 at 2.67, 2 at 2.68 and 2 at 3.21 Å) and 4 Zr (1 at 3.12, 1 at 3.17 and 2 at 3.38 Å)", "Ni": "4 Nb (1 at 2.61, 1 at 2.65 and 2 at 3.05 Å) and 5 Zr (2 at 2.71, 2 at 2.74 and 1 at 2.76 Å)"}, "shortest_distances_of_other_pairs_Å": {"Ni–Ni": 3.21}, "lowest_mixture_of_other_formulas": [{"formula": "ZrNi", "space_group": "Cmcm", "share_of_atoms": 0.667, "formation_energy_eV_per_atom": -0.456, "structure_is_from": "the Materials Project"}, {"formula": "Nb", "share_of_atoms": 0.333}], "energy_above_that_mixture_meV_per_atom": 84}, "structure": {"cell": {"a": 3.206, "b": 4.28, "c": 7.535, "beta": 93.61}, "sites": [["Zr", "2e", 0.216, 0.25, 0.1465], ["Nb", "2e", 0.752, 0.25, 0.506], ["Ni", "2e", 0.2825, 0.25, 0.7828]], "relaxed_in": "r²SCAN", "before_relaxation": {"source": "a calculated one from the Alexandria database", "space_group": "P2_1/m", "cell": {"a": 3.229, "b": 4.334, "c": 7.545, "beta": 94.12}, "sites": [["Zr", "2e", 0.2122, 0.25, 0.1463], ["Nb", "2e", 0.752, 0.25, 0.5055], ["Ni", "2e", 0.2871, 0.25, 0.7828]]}}, "notes_on_the_results": {"notes": ["No lower state came from starting with parallel or opposed spins."]}, "run_times": {"relaxation_and_ground_state": ["The learned potential PET-OMat, first guess at the structure, which DFT may not use (6 atoms): 8 s on 4 vCPUs (AMD EPYC).", "r²SCAN single point, 10 runs (6 atoms): from 14 s (324 k-points, light settings) to 47 s (324 k-points, spin-polarised, light settings) on 4 vCPUs (Intel Xeon), summing to 4.4 min.", "r²SCAN single point, 4 runs (12 atoms, spin-polarised, light settings): from 9 s (168 k-points) to 22 s (160 k-points) on 16 vCPUs, summing to 64 s.", "r²SCAN relaxation, 2 runs (6 atoms): 7 s (360 k-points, 6 steps) and 19 s (840 k-points, 4 steps) on 16 vCPUs.", "r²SCAN single point with band energies (6 atoms, 432 k-points, bands at 585 k-points): 14 s on 16 vCPUs (Intel Xeon).", "Together these used 46 vCPU-minutes."]}}